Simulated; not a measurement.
{"formula": "ZnIn14Sn", "space_group": "P4/mmm", "property": "Bader charges", "method": {"name": "r²SCAN, with Bader's analysis of the density", "program": "our DFT code", "known_error": "In our tests on over 100 crystals, our DFT code's and VASP's mean charges of an element differed by 0.01 e in the median, and by about 0.3 e at most, in perchlorates, where our DFT code's match a calculation with all the electrons."}, "notes": ["A Bader charge is not an oxidation state: in a salt it's usually smaller, and in an alloy it also counts how the atoms share the space.", "Our own script averages the atoms' charges, and gives any maximum of the density on a bond between two like atoms of a non-metal or metalloid to those atoms.", "Electrons between the atoms, as in an electride, count as an atom's unless the density has a maximum there.", "The values leave out spin–orbit coupling.", "The remaining notes are on the crystal's structure and ground state.", "r²SCAN puts grey tin, the reference for Sn, about 0.1 eV per atom too far below white tin, the metal (against the real difference in Mehl et al., arXiv:2010.07168). So a metal's formation energy can be about 0.1 eV too high for each Sn atom, as our fit to measured intermetallics also finds, with a wide scatter. That changes its energy above the hull only where elemental Sn is a competing phase."], "structure": {"cell": {"a": 6.788, "c": 8.926}, "sites": [["Zn", "1a", 0, 0, 0], ["In", "1b", 0, 0, 0.5], ["In", "1d", 0.5, 0.5, 0.5], ["In", "2e", 0, 0.5, 0.5], ["In", "2f", 0, 0.5, 0], ["In", "8r", 0.2434, 0.2434, 0.2427], ["Sn", "1c", 0.5, 0.5, 0]], "relaxed_in": "r²SCAN", "starting_structure": "a calculated one from the Alexandria database"}, "values": {"mean_charges_e": {"Zn": -0.09, "In": 0.02, "Sn": -0.16}, "mean_basin_volumes_Å3": {"Zn": 20.9, "In": 25.9, "Sn": 28.0}}, "ground_state": {"method": "r²SCAN", "program": "our DFT code", "energy_above_hull_meV_per_atom": 61, "magnetic_order": "none"}, "run_times": {"this_property": ["Our DFT code, r²SCAN single point with Bader charges (16 atoms, 500 k-points): 26 s on 16 vCPUs (Intel Xeon)."]}}